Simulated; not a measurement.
{"film": "amorphous In–Ga–Zn oxide (In:Ga:Zn = 1:2:1)", "defect": "two H in an oxygen vacancy", "method": "Plane-wave PAW DFT in VASP 6.6.1, with the potentials In_d, Ga_d_GW, Zn, O and H, at 450 eV, in a periodic amorphous cell of about 72 metal atoms, made self-consistent at the one k-point (¼, ¼, ¼). Each run begins with a rough one in PBEsol, which in a charged cell gives a BRMIX warning, as it starts from neutral atoms. Every run is a single point at a structure that r²SCAN relaxed in our DFT code, in a cell that a learned potential had quenched. A defect's structure is a minimum from a search about one site. It needn't be the lowest there, nor its charge the stable one. The cell has one defect for about 100 O, and a uniform background cancels any charge. Its O are matched to the perfect film's by the least movement, which also names any vacant site, and a distance from the defect is from the nearest of that site and its H. r²SCAN and LAK are meta-GGAs, and HSE06 is a screened hybrid. A shift is a core electron's binding energy, as XPS sees it, less its element's mean in the perfect cell. An initial-state shift has no hole, and is that of the depth of r²SCAN's 1s level, for the metals too. A shift with the hole comes from the cost in total energy of taking an electron from one atom's O 1s, In 3d, Ga 2p or Zn 2p shell and out of the cell, while the valence electrons relax, without spin, and the atoms and the other core electrons are held. That cost less the 1s level's depth is set against its mean over eight O, or two atoms of that metal, drawn at random from the perfect cell, and the difference is added to the initial-state shift. A defect's cell is aligned with the perfect one on the levels of the half of the atoms that lie furthest from the defect. The atoms described are any hydroxyl's O, the nearest metal to any H on metal and, where electrons are trapped, the nearby metal or pair of metals whose spheres gain most s electrons in r²SCAN. Beside an H, those must also match the metals that hold the electrons in our DFT code. If that leaves no O or no metal, the most changed one is added, which is that within 4 Å whose 1s level the defect moves most, up or down. In, Ga and Zn count as bonded to O within 2.65, 2.35 and 2.5 Å, and to H within 2.45, 2.2 and 2.25, and H to O within 1.3.", "film's_making": "The film is modelled by 8 cubic, periodic and stoichiometric cells of 171 atoms, with no surface and no hydrogen of their own. A learned potential cooled each from a melt, at 10 K/ps from 1,900 to 700 K, at no pressure. r²SCAN relaxed the cells to zero pressure, though a cube keeps a shear stress of about 1 GPa, and aged them: it put a vacancy (neutral, and +2) or a proton at each O, or a hydride beside each metal atom, relaxed, undid that and relaxed again, and kept any form that was over 0.04 eV lower with no O–O or metal–metal bond. A wider search can still find lower ones. A sputtered or ALD film isn't made so, and its structure may differ.", "known_errors": "An initial-state shift can have the wrong sign beside a defect: in our first 450 or so defects, r²SCAN's hole added 0.4 to 1.0 eV at a hydroxyl, and took 0.3 to 1.0 eV from a metal with trapped electrons, 0.2 ± 0.1 from a hydride's metal and 0.1 ± 0.2 from an O beside a vacancy. Beside a charged defect that was alone, with no free carriers, the shifts would be roughly 0.2 eV higher for each positive charge and lower for each negative one, which can be 100% of them, and that isn't added. The few drawn atoms leave the zero of the shifts with a hole unsure by about 0.04 eV, or 8% of a shift of 0.5 eV. In five defects' cells, a cutoff of 600 eV or four k-points moved r²SCAN's shifts by at most 0.01 eV, or 2% of their mean size. Between gases, such shifts were within about 5% of those of PySCF with all electrons, though each metal had only two or three gases. No larger cell was tried, and no second code has repeated a film.", "lab_check": "Against hydroxyls' measured O 1s shifts in eight crystalline hydroxides and oxyhydroxides, r²SCAN's were 14% (0.16 eV) off on average, mostly too small, which passes our bar of 25%. LAK's and HSE06's were 12% off. In amorphous InGaZnO₄, ZnGa₂O₄ and ZnAl₂O₄, seven separations of O 1s from a metal's line, less the same in that metal's own oxide, were 92% (0.23 eV) off in r²SCAN, which misses that bar, though the sources themselves scatter by 0.1 to 0.3 eV. The shifts of metal–metal bonds in GaSe and InSe had the right sign and were 33% too small, but are too few for a test. No shift at a vacancy or a hydride was checked.", "series": "XPS shifts: pairs of H in oxygen vacancies in amorphous In–Ga–Zn oxide (In:Ga:Zn = 1:2:1)", "cell": {"name": "cell 2, site 126", "atoms_with_no_defect": "In18 Ga36 Zn18 O99", "side_Å": 12.88, "film's_density_g/cm³": 5.66}, "charge": "+2", "hydrogen_is": "one H on metal and a hydroxyl", "metals_about_the_vacant_site_in_the_perfect_film": "In2GaZn", "atoms_within_4_Å_of_the_defect_or_described_below,_by_their_numbers_in_this_cell,_xyz_in_Å": "the vacant site: 1.71 -1.89 3.92; H 170: 0.00 0.00 0.00; H 171: 0.28 -0.25 3.50; O 91: 0.43 -0.19 2.54; O 124: 2.13 -1.50 5.49; In 11: 0.07 -1.71 0.43; Zn 64: 3.62 -2.14 4.39; Ga 38: -1.92 0.47 -0.59; Ga 19: 0.54 -2.41 5.54; O 123: -0.75 -1.00 5.48; O 105: 0.19 -3.69 4.24; O 130: -1.30 2.02 0.24; O 94: 3.29 -3.72 3.36; In 2: 1.50 -3.92 2.48; O 117: 1.73 1.76 0.73; O 85: 1.03 1.10 5.56; Zn 65: 1.67 1.59 -1.16; O 162: -2.14 -1.49 -0.20; In 12: -0.11 1.87 1.94; O 151: -1.30 0.42 -2.36; In 16: 2.48 0.13 1.92; O 84: 3.93 -0.43 3.26; O 169: 1.57 0.06 -2.27; O 79: 2.11 -1.97 1.17; O 109: -1.66 1.84 3.34; O 155: 0.09 -2.58 -1.50; O 83: 1.81 2.36 3.09; Ga 47: 2.45 0.13 6.25; Ga 50: -0.59 0.68 6.41; In 7: 0.05 -1.18 -3.17; Ga 32: -2.47 -1.55 5.07; O 136: -0.25 -3.43 1.52; Ga 33: 1.38 2.78 4.83; O 97: 2.94 -4.10 -6.42; O 139: 0.66 2.79 -2.37; O 129: -2.58 -2.70 3.67; O 167: 0.37 -3.20 -5.69; Ga 18: -0.38 1.69 -3.40; O 120: 5.03 -2.30 5.76; Ga 29: -3.33 1.08 3.22; Ga 26: -1.97 -2.90 -1.61; O 133: -3.65 0.76 -1.23; O 142: -3.59 0.42 1.57; O 102: -3.48 -0.08 4.68; Ga 31: -1.51 -3.91 2.74", "about_this_form": ["The perfect film here is a lower form of the cell, to which the search for this defect led, though the drawn atoms are the first form's."], "atoms": [{"line": "O 1s of atom 91", "is": "a hydroxyl's O", "neighbours_(and_how_many_O_each_metal_has)": "In at 2.17 Å (6 O), In at 2.21 Å (6 O), In at 2.63 Å (5 O); H at 0.972 Å", "from_the_defect_Å": 0.97, "in_the_perfect_film": "In at 2.03 Å (5 O), In at 2.09 Å (5 O), In at 2.11 Å (6 O)", "moved_from_there_Å": 0.82, "initial-state_shift_in_r²SCAN_eV": 0.83, "of_which_the_change_from_the_perfect_film_eV": 1.16, "shift_with_the_hole_eV": {"r²SCAN": 1.4, "LAK": 1.58, "HSE06": 1.42}}, {"line": "In 3d of atom 11", "is": "the nearest metal to an H on metal", "neighbours": "O at 2.06, 2.12, 2.18, 2.31 and 2.63 Å; H at 1.76 Å; nearest metal Ga at 3.12 Å", "from_the_defect_Å": 1.76, "in_the_perfect_film": "O at 2.03, 2.06, 2.07, 2.19 and 2.25 Å; nearest metal Ga at 3.08 Å", "moved_from_there_Å": 0.1, "initial-state_shift_in_r²SCAN_eV": 0.2, "of_which_the_change_from_the_perfect_film_eV": 0.28, "shift_with_the_hole_eV": {"r²SCAN": 0.09, "LAK": 0.08, "HSE06": 0.06}}], "other_atoms_within_4_Å": {"columns": "the atom (and its neighbours), its distance from the defect in Å, its initial-state shift in r²SCAN, and the change in that from the perfect film, in eV", "rows": ["O 124 (Ga2Zn, was Ga3Zn) 1.68 0.43 0.40", "Zn 64 (4 O, was 5 O) 1.99 0.02 -0.18", "Ga 38 (4 O and 1 H, was 4 O) 2.06 0.17 0.05", "Ga 19 (4 O, was 5 O) 2.07 0.35 0.10", "O 123 (Ga3) 2.36 0.77 0.10", "O 105 (In2Ga2) 2.37 0.37 0.39", "O 130 (InGaZn) 2.41 -0.37 0.05", "O 94 (InZn2, was InGaZn2) 2.49 -0.01 0.04", "In 2 (5 O, was 6 O) 2.50 0.53 0.47", "O 117 (In2GaZn, was InGaZn) 2.58 0.24 0.73", "O 85 (Ga3) 2.58 0.22 0.14", "Zn 65 (4 O) 2.58 -0.32 0.04", "O 162 (InGa2Zn) 2.62 0.50 -0.14", "In 12 (6 O) 2.66 -0.23 0.72", "O 151 (In2Ga2) 2.73 -0.03 0.06", "In 16 (6 O, was 5 O) 2.74 0.65 0.69", "O 84 (InGaZn, was In2Ga) 2.75 0.47 0.74", "O 169 (InGaZn) 2.76 -0.56 -0.17", "O 79 (In3Ga) 2.78 0.43 0.28", "O 109 (In2Ga) 2.86 -0.45 0.10", "O 155 (In2GaZn) 2.99 -0.08 -0.16", "O 83 (In2Ga2, was In2Ga) 3.05 0.12 0.51", "Ga 47 (4 O) 3.17 0.20 0.18", "Ga 50 (4 O) 3.18 0.31 0.06", "In 7 (6 O) 3.38 -0.20 0.12", "Ga 32 (4 O) 3.42 0.19 0.00", "O 136 (In2Ga) 3.45 0.36 0.39", "Ga 33 (4 O) 3.49 -0.45 0.01", "O 97 (Ga3, was Ga3Zn) 3.59 0.31 -0.30", "O 139 (Ga2Zn) 3.72 0.28 -0.06", "O 129 (Ga3) 3.77 0.37 0.06", "O 167 (InGa2) 3.78 0.09 0.31", "Ga 18 (4 O) 3.81 -0.08 -0.06", "O 120 (Ga2Zn) 3.82 0.25 -0.02", "Ga 29 (4 O) 3.85 -0.13 -0.12", "Ga 26 (5 O) 3.86 0.16 -0.10", "O 133 (In2GaZn, was In2Ga) 3.93 -0.26 0.02", "O 142 (InGaZn) 3.94 -0.13 -0.21", "O 102 (InGa2) 3.95 0.32 -0.09", "Ga 31 (5 O) 3.98 0.16 0.15"]}, "initial-state_shifts_in_r²SCAN_of_the_cell's_97_O_other_than_a_hydroxyl's": {"mean_change_from_the_perfect_film_of_the_24_within_4_Å_eV": 0.13, "greatest_eV": {"here": 0.77, "at_the_same_sites_in_the_perfect_film": 0.67}, "number_over_+0.8_eV": {"here": 0, "at_the_same_sites_in_the_perfect_film": 0}}, "rough_addition_to_the_shifts_beside_the_defect_if_it_were_alone,_with_no_background_or_free_carriers,_as_a_point_charge_in_the_film's_calculated_static_permittivity_eV": 0.44, "mean_seconds_for_one_hole_on_16_vCPUs,_with_the_last_two_starting_from_r²SCAN's_orbitals": {"the start in PBEsol": 322, "r²SCAN": 414, "LAK": 510, "HSE06": 2864}, "run_times": ["r²SCAN ground state, with core levels and field gradients, in VASP, 2 runs (171 to 172 atoms): 650 to 672 s each on 16 vCPUs (AMD EPYC, Intel Xeon).", "single points with a core hole in r²SCAN, then LAK, then HSE06, in VASP, 2 runs (172 atoms): 3,671 to 4,552 s each on 16 vCPUs (AMD EPYC).", "LAK ground state, with core levels and field gradients, in VASP (172 atoms): 834 s on 16 vCPUs (Intel Xeon).", "HSE06 ground state, with core levels and field gradients, in VASP (172 atoms): 2,908 s on 16 vCPUs (Intel Xeon)."]}